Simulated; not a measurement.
{"molecule": "SnMeCl", "what": "The cross section and rate for the ionisation of chloro(methyl)tin by electrons, with its polarisability, in the gas", "formula": "CH3ClSn", "ligands": {"Me": "methyl"}, "about": "Each species is calculated as one molecule in vacuum, in its lowest form found. Molecules are chosen to fill series, and some have never been made.", "series": ["The ions of MMeCl, in the gas", "The ions of SnClX, in the gas", "The ions of SnMeX, in the gas", "The ions of SnMeₙCl, in the gas", "The ions of SnMe₂₋ₙClₙ, in the gas", "The ions of SnMeClₙ, in the gas"], "method": {"structure": "The lowest form found of the neutral, a singlet, from starts that the learned potential OrbMol-v2 proposed. It was relaxed in ωB97X-D3(BJ), in PySCF.", "cross_section": "The binary-encounter-Bethe (BEB) model of Kim and Rudd (Phys. Rev. A 50, 3954), a formula with no fitted constant, on the binding and kinetic energies of Hartree–Fock orbitals from PySCF 2.15.1. Those are in def2-TZVP. The level with the largest share (93%) of the orbital that ωB97X-D3(BJ)'s ion lacks is moved to ωB97M-V's vertical ionisation energy, as is any that lies above that, and the others keep Hartree–Fock's energies, which are often too deep. The rates depend strongly on those levels, so they're rougher than the peak. It's the total over all the ions that a collision gives, but leaves out excitation followed by autoionisation. Orbitals of like energies are listed together. Atoms beyond Ne have that basis uncontracted, and SBKJC core potentials, after Huo and Kim (Chem. Phys. Lett. 319, 576). Ionisation from those cores is left out.", "on_G₀W₀'s_levels": "The same sum, on ωB97X-D3(BJ)'s orbitals in that basis, with their binding energies from PySCF's G₀W₀ (density-fitted, by analytic continuation), and with no level moved. Each estimates a band of the photoelectron spectrum, without spin–orbit coupling, though beyond about 20 eV a real band often breaks up into satellites. Levels that DFT puts deeper than 40 eV only keep DFT's energies, and are marked so. A level's make-up is Löwdin's, in the free atoms' orbitals.", "dipole_and_polarisability": "ωB97M-V without its VV10 term, in PySCF, with all electrons in x2c-TZVPPall and diffuse functions. The polarisability is the electronic part alone, from the dipole in small static fields."}, "checks_against_measurements": ["On 13 measured peak cross sections of main-group molecules (etchants, CO2 and halides of Si, Ga, Ge and Sn), BEB on Hartree–Fock's levels is off by a mean of 1.54 Å² (20.6%), and it misses the limits that were set beforehand (20% in values, 50% in their differences, and 85% of those with the right sign). Its mean signed error is -9.8%, and its largest is 3.71 Å². Its differences between related molecules are 38% off, and 10 of the 11 that are clearly not zero have the right sign. On those 13, BEB on G₀W₀'s levels is off by 22.7%, and misses the limits too. On 7 more (alcohols, oxides of nitrogen and C2H2), which are too few to judge, the two are off by 12.5% and 20.6%, or 16.1% and 19.5% with a rough value for SiMe4.", "The rates, and the cross sections away from the peak, aren't checked.", "On 240 measured photoelectron bands up to 20 eV, of 50 small closed-shell molecules with no metal (matched in order), G₀W₀ is off by a mean of 0.24 eV (1.6%) and at most 1.0 eV, which passes the limit of 3% that was set beforehand. On 58 measured first bands of closed shells, many with heavy atoms, G₀W₀ is off by a mean of 0.15 eV (1.3%) and at most 0.5 eV, which passes the limit of 3% that was set beforehand. Radicals' aren't checked.", "On 16 measured polarisabilities (of hydrides, halides, three metallocenes and OsO4), ωB97M-V is off by a mean of 0.31 Å³ (3.6%), which passes the limit of 6% that was set beforehand, as do its trends. It had no case like this one, so this counts as unchecked."], "vertical_ionisation_energy_eV": {"ωB97M-V": 8.82, "PBE0-D3(BJ)": 8.7, "r²SCAN-D4": 8.63, "B2GP-PLYP-D3(BJ)": 8.8, "CCSD(T)": 8.89}, "Hartree–Fock_orbitals_[binding_eV,kinetic_eV,electrons]": [[8.8, 17.4, 2, "moved to the ionisation energy"], [11.9, 22.0, 4], [12.3, 21.6, 2], [15.1, 24.8, 4], [16.2, 14.8, 2], [25.3, 31.7, 2], [28.5, 14.0, 2], [305.1, 435.9, 2]], "BEB_cross_section_Å²": {"10 eV": 0.299, "12 eV": 0.819, "15 eV": 2.32, "20 eV": 5.0, "30 eV": 8.23, "50 eV": 10.4, "70 eV": 10.5, "100 eV": 9.83, "200 eV": 7.35, "500 eV": 4.12, "1000 eV": 2.45}, "its_peak": {"eV": 62, "Å²": 10.6}, "BEB_rate_coefficient_for_Maxwellian_electrons_m³_per_s": {"kT = 2 eV": {"value": 4.7e-16, "with_the_methods'_highest_and_lowest_ionisation_energies": [4.6e-16, 5.2e-16]}, "kT = 3 eV": {"value": 3.3e-15, "with_the_methods'_highest_and_lowest_ionisation_energies": [3.2e-15, 3.5e-15]}, "kT = 5 eV": {"value": 1.9e-14, "with_the_methods'_highest_and_lowest_ionisation_energies": [1.8e-14, 1.9e-14]}, "kT = 10 eV": {"value": 8.6e-14, "with_the_methods'_highest_and_lowest_ionisation_energies": [8.5e-14, 8.7e-14]}}, "on_G₀W₀'s_levels": {"G₀W₀_levels_[binding_eV,kinetic_eV,electrons,make-up]": [[8.9, 19.4, 2, "31% Sn 5p, 26% C 2p"], [11.3, 22.0, 4, "87% Cl 3p"], [11.7, 21.9, 2, "62% Cl 3p, 21% C 2p"], [14.2, 25.1, 4, "58% C 2p, 36% H 1s"], [15.2, 14.3, 2, "48% Sn 5s, 25% Cl 3p"], [22.2, 32.2, 2, "51% C 2s, 38% H 1s"], [24.1, 14.1, 2, "87% Cl 3s"], [279.1, 435.5, 2, "99% C 1s", "DFT's"]], "BEB_cross_section_Å²": {"10 eV": 0.256, "12 eV": 0.927, "15 eV": 2.65, "20 eV": 5.59, "30 eV": 9.11, "50 eV": 11.3, "70 eV": 11.4, "100 eV": 10.6, "200 eV": 7.9, "500 eV": 4.41, "1000 eV": 2.61}, "its_peak": {"eV": 60, "Å²": 11.5}, "BEB_rate_coefficient_for_Maxwellian_electrons_m³_per_s": {"kT = 2 eV": 5e-16, "kT = 3 eV": 3.6e-15, "kT = 5 eV": 2.1e-14, "kT = 10 eV": 9.5e-14}, "agreement": "Its first level, at 8.90 eV, is 1% above ωB97M-V's vertical ionisation energy without its spin–orbit shift. Its peak is 9% above that on Hartree–Fock's levels, and its rate at kT = 3 eV is 10% above theirs."}, "in_ωB97M-V": {"dipole_moment_D": 2.9, "mean_polarisability_Å³": 10.7}, "atoms_in_ωB97X-D3(BJ)_Å": "Sn 0.000 0.000 0.000; C 1.376 1.668 0.053; H 1.652 1.937 -0.970; H 0.958 2.542 0.557; H 2.291 1.359 0.567; Cl 1.510 -1.396 -1.177", "run_times": ["ωB97X-D3(BJ) relaxations of a neutral species, with its vibrations, and its single points in four functionals and with spin–orbit coupling, and its ions at that structure, its Hartree–Fock orbitals and its dipole in small fields, in PySCF (6 atoms): 272 s on 4 vCPUs (AMD EPYC).", "ωB97X-D3(BJ) single points of a neutral and its cation, with the neutral's Hartree–Fock orbitals and G0W0 levels, in PySCF (6 atoms): 26 s on 4 vCPUs (Intel Xeon)."]}